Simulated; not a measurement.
{"film": "amorphous InGaZnO₄ (cooled at 3 K/ps)", "defect": "two H in an oxygen vacancy", "method": "Plane-wave PAW DFT in VASP 6.6.1, with the potentials In_d, Ga_d_GW, Zn, O and H, at 450 eV, in a periodic amorphous cell of about 72 metal atoms, made self-consistent at the one k-point (¼, ¼, ¼). Each run begins with a rough one in PBEsol, which in a charged cell gives a BRMIX warning, as it starts from neutral atoms. Every run is a single point at a structure that r²SCAN relaxed in our DFT code, in a cell that a learned potential had quenched. A defect's structure is a minimum from a search about one site. It needn't be the lowest there, nor its charge the stable one. The cell has one defect for about 100 O, and a uniform background cancels any charge. Its O are matched to the perfect film's by the least movement, which also names any vacant site, and a distance from the defect is from the nearest of that site and its H. r²SCAN and LAK are meta-GGAs, and HSE06 is a screened hybrid. A shift is a core electron's binding energy, as XPS sees it, less its element's mean in the perfect cell. An initial-state shift has no hole, and is that of the depth of r²SCAN's 1s level, for the metals too. A shift with the hole comes from the cost in total energy of taking an electron from one atom's O 1s, In 3d, Ga 2p or Zn 2p shell and out of the cell, while the valence electrons relax, without spin, and the atoms and the other core electrons are held. That cost less the 1s level's depth is set against its mean over eight O, or two atoms of that metal, drawn at random from the perfect cell, and the difference is added to the initial-state shift. A defect's cell is aligned with the perfect one on the levels of the half of the atoms that lie furthest from the defect. The atoms described are any hydroxyl's O, the nearest metal to any H on metal and, where electrons are trapped, the nearby metal or pair of metals whose spheres gain most s electrons in r²SCAN. Beside an H, those must also match the metals that hold the electrons in our DFT code. If that leaves no O or no metal, the most changed one is added, which is that within 4 Å whose 1s level the defect moves most, up or down. In, Ga and Zn count as bonded to O within 2.65, 2.35 and 2.5 Å, and to H within 2.45, 2.2 and 2.25, and H to O within 1.3.", "film's_making": "The film is modelled by 8 cubic, periodic and stoichiometric cells of 168 atoms, with no surface and no hydrogen of their own. A learned potential cooled each from a melt, at 3 K/ps from 1,900 to 700 K, at no pressure. r²SCAN relaxed the cells to zero pressure, though a cube keeps a shear stress of about 1 GPa, and aged them: it put a vacancy (neutral, and +2) or a proton at each O, or a hydride beside each metal atom, relaxed, undid that and relaxed again, and kept any form that was over 0.04 eV lower with no O–O or metal–metal bond. A wider search can still find lower ones. A sputtered or ALD film isn't made so, and its structure may differ.", "known_errors": "An initial-state shift can have the wrong sign beside a defect: in our first 450 or so defects, r²SCAN's hole added 0.4 to 1.0 eV at a hydroxyl, and took 0.3 to 1.0 eV from a metal with trapped electrons, 0.2 ± 0.1 from a hydride's metal and 0.1 ± 0.2 from an O beside a vacancy. Beside a charged defect that was alone, with no free carriers, the shifts would be roughly 0.2 eV higher for each positive charge and lower for each negative one, which can be 100% of them, and that isn't added. The few drawn atoms leave the zero of the shifts with a hole unsure by about 0.04 eV, or 8% of a shift of 0.5 eV. In five defects' cells, a cutoff of 600 eV or four k-points moved r²SCAN's shifts by at most 0.01 eV, or 2% of their mean size. Between gases, such shifts were within about 5% of those of PySCF with all electrons, though each metal had only two or three gases. No larger cell was tried, and no second code has repeated a film.", "lab_check": "Against hydroxyls' measured O 1s shifts in eight crystalline hydroxides and oxyhydroxides, r²SCAN's were 14% (0.16 eV) off on average, mostly too small, which passes our bar of 25%. LAK's and HSE06's were 12% off. In amorphous InGaZnO₄, ZnGa₂O₄ and ZnAl₂O₄, seven separations of O 1s from a metal's line, less the same in that metal's own oxide, were 92% (0.23 eV) off in r²SCAN, which misses that bar, though the sources themselves scatter by 0.1 to 0.3 eV. The shifts of metal–metal bonds in GaSe and InSe had the right sign and were 33% too small, but are too few for a test. No shift at a vacancy or a hydride was checked.", "series": "XPS shifts: pairs of H in oxygen vacancies in amorphous InGaZnO₄ (cooled at 3 K/ps)", "cell": {"name": "cell 7, site 114", "atoms_with_no_defect": "In24 Ga24 Zn24 O96", "side_Å": 12.9, "film's_density_g/cm³": 5.88}, "charge": "+2", "hydrogen_is": "one H on metal and a hydroxyl", "metals_about_the_vacant_site_in_the_perfect_film": "In3Zn", "atoms_within_4_Å_of_the_defect_or_described_below,_by_their_numbers_in_this_cell,_xyz_in_Å": "the vacant site: -0.40 -0.12 -0.27; H 167: 0.00 0.00 0.00; H 168: 2.39 2.64 -0.01; O 82: 2.33 1.68 -0.25; O 103: 2.72 4.01 1.10; In 4: 1.33 -0.65 -1.24; In 19: -0.97 0.56 1.65; Ga 36: 2.00 0.87 1.53; O 153: 0.16 0.55 -2.56; O 101: -2.14 1.58 0.26; Zn 62: 1.44 3.46 -2.23; In 16: -1.40 1.77 -1.70; O 154: 0.54 2.09 1.70; O 135: 0.84 -2.47 -0.02; In 18: 4.12 1.17 -1.31; Ga 30: 1.05 3.84 1.98; Zn 51: -1.09 -2.71 0.28; O 132: 0.92 -0.45 2.54; In 5: 4.41 3.13 1.89; O 98: 5.19 2.29 0.03; O 126: -1.76 -1.55 1.76; O 111: 3.27 2.67 -2.74; O 130: 2.70 -0.72 0.70; O 152: 3.19 1.57 2.74; Ga 43: 1.67 -2.06 1.67; O 115: -3.47 -0.79 -0.76; O 93: 2.11 5.31 -1.76; In 0: 2.38 5.91 0.21; O 119: -0.38 3.58 -1.66; O 141: 0.44 5.34 1.10; O 124: -1.99 -3.21 -1.31; O 163: 1.44 -2.34 -2.56; Zn 57: -3.64 -1.31 1.06; Zn 49: 3.69 4.75 -2.80; O 112: 3.32 -0.55 -2.09; Zn 65: -0.86 4.84 -0.18", "atoms": [{"line": "O 1s of atom 82", "is": "a hydroxyl's O", "neighbours_(and_how_many_O_each_metal_has)": "Ga at 1.97 Å (5 O), In at 2.14 Å (5 O); H at 0.987 Å", "from_the_defect_Å": 0.99, "in_the_perfect_film": "Ga at 1.95 Å (5 O), In at 2.11 Å (4 O), Zn at 2.21 Å (5 O), In at 2.29 Å (7 O)", "moved_from_there_Å": 0.42, "initial-state_shift_in_r²SCAN_eV": 0.62, "of_which_the_change_from_the_perfect_film_eV": 0.96, "shift_with_the_hole_eV": {"r²SCAN": 1.16, "LAK": 1.3, "HSE06": 1.17}}, {"line": "In 3d of atom 4", "is": "the nearest metal to an H on metal", "neighbours": "O at 2.13, 2.15, 2.17, 2.25 and 2.38 Å; H at 1.92 Å; nearest metal Ga at 3.14 Å", "from_the_defect_Å": 1.92, "in_the_perfect_film": "O at 2.14, 2.15, 2.19, 2.19, 2.29, 2.35 and 2.46 Å; nearest metal Ga at 3.09 Å", "moved_from_there_Å": 0.18, "initial-state_shift_in_r²SCAN_eV": 0.36, "of_which_the_change_from_the_perfect_film_eV": 0.62, "shift_with_the_hole_eV": {"r²SCAN": 0.13, "LAK": 0.16, "HSE06": 0.15}}], "other_atoms_within_4_Å": {"columns": "the atom (and its neighbours), its distance from the defect in Å, its initial-state shift in r²SCAN, and the change in that from the perfect film, in eV", "rows": ["O 103 (In2Ga) 1.79 0.05 0.40", "In 19 (5 O and 1 H, was 6 O) 1.99 -0.02 0.47", "Ga 36 (5 O) 2.37 0.11 0.11", "O 153 (In2Ga) 2.44 0.18 0.64", "O 101 (In2Ga) 2.49 -0.07 0.54", "Zn 62 (4 O, was 5 O) 2.55 0.13 0.25", "In 16 (5 O) 2.57 0.41 0.43", "O 154 (InGa2) 2.58 -0.29 0.11", "O 135 (InGa2Zn) 2.61 0.46 0.40", "In 18 (5 O, was 4 O) 2.61 0.64 0.29", "Ga 30 (4 O) 2.68 -0.14 0.22", "Zn 51 (4 O) 2.74 0.38 0.36", "O 132 (InGa3) 2.74 0.53 0.24", "In 5 (6 O) 2.81 -0.15 0.18", "O 98 (In2GaZn, was In2Zn) 2.82 0.05 0.08", "O 126 (InGaZn2) 2.83 0.83 0.39", "O 111 (InGaZn2) 2.87 0.30 0.14", "O 130 (InGa2Zn) 2.88 0.07 0.32", "O 152 (In2GaZn) 3.05 0.16 0.04", "Ga 43 (5 O) 3.14 0.13 0.15", "O 115 (InGaZn) 3.18 -0.15 0.00", "O 93 (InZn3) 3.21 -0.21 0.03", "In 0 (5 O) 3.28 -0.12 0.16", "O 119 (InZn3) 3.36 0.26 0.31", "O 141 (InGaZn) 3.52 -0.04 0.33", "O 124 (GaZn2) 3.63 -0.23 0.07", "O 163 (InGa3) 3.68 -0.13 0.11", "Zn 57 (4 O) 3.70 0.27 0.08", "Zn 49 (4 O) 3.74 -0.02 0.18", "O 112 (In2Ga) 3.92 0.09 0.24", "Zn 65 (4 O) 3.93 -0.05 0.23"]}, "initial-state_shifts_in_r²SCAN_of_the_cell's_94_O_other_than_a_hydroxyl's": {"mean_change_from_the_perfect_film_of_the_18_within_4_Å_eV": 0.24, "greatest_eV": {"here": 0.87, "at_the_same_sites_in_the_perfect_film": 0.86}, "number_over_+0.8_eV": {"here": 2, "at_the_same_sites_in_the_perfect_film": 2}}, "rough_addition_to_the_shifts_beside_the_defect_if_it_were_alone,_with_no_background_or_free_carriers,_as_a_point_charge_in_the_film's_calculated_static_permittivity_eV": 0.41, "mean_seconds_for_one_hole_on_16_vCPUs,_with_the_last_two_starting_from_r²SCAN's_orbitals": {"the start in PBEsol": 226, "r²SCAN": 388, "LAK": 419, "HSE06": 2516}, "run_times": ["r²SCAN ground state, with core levels and field gradients, in VASP, 2 runs (168 to 169 atoms): 657 to 1,044 s each on 16 vCPUs (Intel Xeon).", "single points with a core hole in r²SCAN, then LAK, then HSE06, in VASP, 2 runs (169 atoms): 3,216 to 3,883 s each on 16 vCPUs (AMD EPYC).", "LAK ground state, with core levels and field gradients, in VASP (169 atoms): 866 s on 16 vCPUs (AMD EPYC).", "HSE06 ground state, with core levels and field gradients, in VASP (169 atoms): 3,933 s on 16 vCPUs (AMD EPYC)."]}